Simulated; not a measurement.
{"formula": "Sr6N3ClF2", "space_group": "P-3m1", "property": "Bader charges", "method": {"name": "r²SCAN, with Bader's analysis of the density", "program": "our DFT code", "known_error": "In our tests on over 100 crystals, our DFT code's and VASP's mean charges of an element differed by 0.01 e in the median, and by about 0.3 e at most, in perchlorates, where our DFT code's match a calculation with all the electrons."}, "notes": ["A Bader charge is not an oxidation state: in a salt it's usually smaller, and in an alloy it also counts how the atoms share the space.", "Our own script averages the atoms' charges, and gives any maximum of the density on a bond between two like atoms of a non-metal or metalloid to those atoms.", "The remaining notes are on the crystal's structure and ground state.", "The gap in r²SCAN is typically 20 to 30% too narrow, by our tests."], "values": {"mean_charges_e": {"Sr": 1.45, "N": -2.0, "Cl": -0.86, "F": -0.91}, "mean_basin_volumes_Å3": {"Sr": 18.7, "N": 21.6, "Cl": 30.7, "F": 17.2}}, "structure": {"cell": {"a": 3.812, "c": 19.246}, "sites": [["Sr", "2c", 0, 0, 0.2445], ["Sr", "2d", "1/3", "2/3", 0.0705], ["Sr", "2d", "1/3", "2/3", 0.6144], ["N", "1a", 0, 0, 0], ["N", "2d", "1/3", "2/3", 0.3152], ["Cl", "1b", 0, 0, 0.5], ["F", "2d", "1/3", "2/3", 0.8424]], "relaxed_in": "r²SCAN", "starting_structure": "a calculated one, made by putting other elements into a structure from the Materials Project or the Crystallography Open Database and relaxing it with the learned potential PET-OMat"}, "ground_state": {"method": "r²SCAN", "program": "our DFT code", "energy_above_hull_meV_per_atom": 3, "magnetic_order": "none"}, "run_times": {"this_property": ["Our DFT code, r²SCAN single point with Bader charges (12 atoms, 200 k-points): 21 s on 4 vCPUs (Intel Xeon)."]}}